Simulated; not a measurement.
{"formula": "Na2LiUO4", "space_group": "I4/mmm", "property": "altermagnetism and spin splitting", "method": {"name": "r²SCAN+U (U = 1 eV on uranium)", "program": "dft", "known_error": "Its classing of a given order agreed with a second analysis for all 137 antiferromagnets in our tests, so it is as sure as the calculated order and structure."}, "notes": ["The values leave out spin–orbit coupling.", "The remaining notes are on the crystal's structure and ground state.", "The moments on uranium are the spins alone, without the orbital moment, which opposes the spin and is usually as large or larger. The real moments on uranium, and their order, may be quite different, or they may vanish.", "In our tests on UO₂, CeO₂ and CeF₃, the gap in r²SCAN+U was about 1 to 3 eV too narrow (against the measured gaps in Chen and Kaltsoyannis, J. Phys. Chem. C 126, 11426, 2022; Lukens et al., Chemical Science, 2023; and Itoh et al., Journal of Luminescence, 2009).", "With spin–orbit coupling a gap in r²SCAN+U is usually too narrow, so it needn't be nearer the real one than the gap without.", "r²SCAN+U can choose the wrong magnetic order, or give one to a crystal that really has none."], "structure": {"cell": {"a": 4.528, "c": 10.124}, "sites": [["Na", "4d", 0, 0.5, 0.25], ["Li", "2a", 0, 0, 0], ["U", "2b", 0, 0, 0.5], ["O", "4c", 0, 0.5, 0], ["O", "4e", 0, 0, 0.3026]], "relaxed_in": "r²SCAN+U (U = 1 eV on uranium)", "starting_structure": "a calculated one, made by putting other elements into a structure from the Materials Project or the Crystallography Open Database and relaxing it with the learned potential PET-OMat"}, "values": {"is_altermagnet": false, "largest_spin_moment_within_a_sphere_μB": 0.84}, "ground_state": {"method": "r²SCAN+U", "program": "dft", "energy_above_hull_meV_per_atom": 24, "magnetic_order": "antiferromagnetic"}, "notes_on_the_results": {"notes": ["In the calculated order, spins are opposed in all of the U–U pairs at 4.53 Å and in half at 5.99 Å. The real crystal's pattern can be another.", "It isn't an altermagnet, since a translation takes one spin's atoms to the other's, which makes the two spins' bands the same at every k-point. None of the orders that were searched is one."]}}